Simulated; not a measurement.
{"formula": "Y3Mg2VS8", "space_group": "R-3m", "property": "band gap", "method": {"name": "HSE06, without phonons or spin–orbit coupling", "program": "dft", "known_error": "In our tests on 44 magnetic insulators of 3d metals, HSE06 missed the measured gap, mostly an edge of absorption, by 0.7 eV on average, and was usually too wide."}, "notes": ["Whether the gap is direct is judged in the zone of the magnetic cell, which is twice as large as the crystal's primitive cell and folds its bands.", "HSE06 can open a false gap in a magnetic chalcogenide, pnictide or intermetallic compound of V, Cr, Fe, Co or Ni that is really a metal, or make a real gap far too wide: in one of our tests three times the measured one.", "The remaining notes are on the crystal's structure and ground state.", "r²SCAN can choose the wrong magnetic order, or give one to a crystal that really has none."], "caution": "The crystal's structure or ground state is in some doubt; see the notes after the results.", "structure": {"cell": {"a": 7.77, "c": 18.723}, "sites": [["Y", "9d", 0.5, 0, 0.5], ["Mg", "6c", 0, 0, 0.3749], ["V", "3a", 0, 0, 0], ["S", "6c", 0, 0, 0.2457], ["S", "18h", 0.1541, 0.8459, 0.0778]], "relaxed_in": "r²SCAN", "starting_structure": "a calculated one from the Materials Project"}, "values": {"band_gap_eV": 2.18, "gap_type": "direct", "least_direct_gap_eV": 2.18}, "ground_state": {"method": "r²SCAN", "program": "dft", "energy_above_hull_meV_per_atom": 58, "band_gap_eV": 0.7, "magnetic_order": "antiferromagnetic"}, "notes_on_the_results": {"notes": ["The remaining notes are on the crystal's structure and ground state.", "In its magnetic order, a distortion strains the crystal by up to 0.3% and shifts atoms by up to 0.02 Å, which is averaged out in the structure that is given."]}, "run_times": {"this_property": ["HSE06 single point with band energies (28 atoms, 12 k-points, bands at 7 k-points, spin-polarised): 92 s on 32 vCPUs (AMD EPYC)."]}}